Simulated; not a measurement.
{"formula": "Cs7Co4F15", "space_group": "P2_1/c", "property": "refractive index and optical absorption", "method": {"name": "r²SCAN+U by independent particles, moved to HSE06's gap, without excitons, local fields, phonons or spin–orbit coupling", "program": "dft", "known_error": "We have no test on magnets, and in our tests on 54 other crystals with direct gaps over 1.2 eV, it missed the refractive index measured below the gap by 3% on average."}, "notes": ["In a magnet one shift for all transitions is crude, and those within an ion's own shell, which colour many such crystals, are missing.", "The onsets share the error of HSE06's gap. In our tests on 44 magnetic insulators of 3d metals, HSE06 missed the measured gap, mostly an edge of absorption, by 0.7 eV on average, and was usually too wide.", "The remaining notes are on the crystal's structure and ground state.", "In our tests on five chlorides and bromides, the gap in r²SCAN with a U was up to 1.5 eV too narrow. We have tested no fluoride, whose gap may be several eV too narrow.", "r²SCAN+U can choose the wrong magnetic order, or give one to a crystal that really has none."], "structure": {"cell": {"a": 7.899, "b": 10.956, "c": 11.605, "beta": 92.88}, "sites": [["Cs", "2a", 0, 0, 0], ["Cs", "4e", 0.1604, 0.1539, 0.3042], ["Cs", "4e", 0.33, 0.0037, 0.6661], ["Cs", "4e", 0.4975, 0.181, 0.0293], ["Co", "4e", 0.0764, 0.6632, 0.9283], ["Co", "4e", 0.2612, 0.6722, 0.727], ["F", "2c", 0, 0, 0.5], ["F", "4e", 0.0199, 0.6022, 0.7589], ["F", "4e", 0.1507, 0.2357, 0.5567], ["F", "4e", 0.1664, 0.7354, 0.0827], ["F", "4e", 0.1723, 0.6898, 0.3348], ["F", "4e", 0.3123, 0.5921, 0.8959], ["F", "4e", 0.3314, 0.5239, 0.6435], ["F", "4e", 0.4898, 0.7476, 0.7232]], "relaxed_in": "r²SCAN+U (U = 2.3 eV on Co)", "starting_structure": "a calculated one from the Materials Project"}, "values": {"refractive_index_at_long_wavelengths": 1.54, "electronic_permittivity": 2.36, "refractive_index_at_589_nm": 1.55, "birefringence_at_long_wavelengths": 0.005, "birefringence_at_589_nm": 0.006, "abbe_number": 75, "onset_of_direct_absorption_at_1_per_μm_eV": 5.12, "onset_above_band_gap_eV": 0.16, "onset_of_direct_absorption_at_10_per_μm_eV": 7.5, "direct_absorption_at_589_nm_per_μm": 0, "efficiency_of_an_ideal_solar_cell_0.5_μm_thick_by_direct_absorption_percent": 0.0}, "ground_state": {"method": "r²SCAN+U", "program": "dft", "energy_above_hull_meV_per_atom": 0, "magnetic_order": "antiferromagnetic"}, "notes_on_the_results": {"notes": ["Every transition is moved up by 1.17 eV, which makes the least direct gap 4.96 eV, as in HSE06. That is also its band gap.", "The transition across r²SCAN+U's least direct gap, at Γ, is forbidden or nearly so: its Kane energy 2|p|²/m is under 0.01 eV. No transition at that point up to 3.0 eV higher has a mean Kane energy of 1 eV.", "Some polarisation reaches 1 per μm at 5.10 eV, and each has done so by 6.43 eV. But they don't all reach it at once until 7.12 eV.", "Up to 12 eV, the mean ε₂, smoothed by 0.1 eV, has peaks of 0.41 at 7.6 eV, 1.5 at 9.9 eV and 1.9 at 11.0 eV."]}, "run_times": {"this_property": ["HSE06 single point with band energies (52 atoms, 6 k-points, bands at 7 k-points, spin-polarised): 5.8 min on 32 vCPUs (Intel Xeon).", "r²SCAN+U single point with independent-particle optics (52 atoms, 40 k-points, 470 bands, k·p interpolation between the k-points, spin-polarised): 14 min on 16 vCPUs (Intel Xeon).", "r²SCAN+U single point with independent-particle optics (52 atoms, 40 k-points, 1 k-point for the optics, 143 empty bands, spin-polarised): 16 min on 16 vCPUs (Intel Xeon).", "Together these used 11 vCPU-hours."]}}